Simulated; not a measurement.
{"formula": "Ca3SnBr8", "space_group": "R-3m", "property": "orbital make-up of the electronic states", "method": {"name": "r²SCAN+rVV10, with Löwdin's projections of the states", "program": "our DFT code", "known_error": "In our tests on 61 crystals, our DFT code and VASP agreed within 0.05 eV on a centre and 1 point on a share nine times in ten, but another choice of orbitals often changes a share by 10 to 60% of itself, and typically moves a centre by 0.1 eV, or by 0.3 for an early metal's d and 0.7 for a metal's p."}, "notes": ["Our DFT code projects the states on free atoms' orbitals, made orthogonal by Löwdin's method, and our own script averages over energy, so counts and shares are approximate.", "A shell's centre is the mean energy of the middle 80% of its filled states, over all its element's atoms, and its marks are the means around their 10% and 90% points. Its count includes its share of the bonds, so a formally empty shell has one too.", "Energies are from the valence-band top, and states are counted down to −17 eV. A shell may have gaps between its marks, so its centre is a mean and needn't be a level. Weight in a distant band can pull a mark far out, and the centre too.", "The shares of the highest filled and the lowest empty state are means over any states that are degenerate with them. Those within 0.3 eV can differ, since a flatter band nearby can outweigh that state.", "The rest of the states lies in shells that aren't named, such as most elements' outer s, or in no orbital, as between the atoms. Most metals' empty p shells aren't projected on, so their neighbours' counts and shares take in part of that weight.", "The empty d shell of Ca is projected on for the shares, and not for the counts.", "The d shell of Ca is wide enough to take in part of the neighbours' states, so its weight in the filled states can be too high.", "These states are calculated without spin–orbit coupling, which would split Br 4p and Sn 5p.", "The remaining notes are on the crystal's structure and ground state.", "The gap of a halide in r²SCAN+rVV10 is typically 25 to 35% too narrow, by our tests."], "structure": {"cell": {"a": 8.534, "c": 18.653}, "sites": [["Ca", "9d", 0.5, 0, 0.5], ["Sn", "3b", 0, 0, 0.5], ["Br", "6c", 0, 0, 0.2497], ["Br", "18h", 0.1624, 0.8376, 0.0825]], "relaxed_in": "r²SCAN+rVV10", "starting_structure": "a calculated one from the Alexandria database"}, "values": {"filled_shells": {"Sn 5s": {"electrons_per_atom": 2.0, "centre_eV": -4.87, "lower_mark_eV": -6.9, "upper_mark_eV": -0.1}, "Sn 5p": {"electrons_per_atom": 1.5, "centre_eV": null, "lower_mark_eV": null, "upper_mark_eV": -2.4}, "Br 4p": {"electrons_per_atom": 5.6, "centre_eV": -2.32, "lower_mark_eV": -3.3, "upper_mark_eV": -1.5}}, "shares_within_0.3_eV_of_the_valence_band_top_percent": {"Br 4p": 66, "Sn 5s": 29, "Ca 3d": 4, "the rest": 1}, "shares_within_0.3_eV_of_the_conduction_band_bottom_percent": {"Sn 5p": 70, "Br 4p": 16, "Ca 3d": 1, "the rest": 13}, "shares_of_the_highest_filled_state_percent": {"Br 4p": 68, "Sn 5s": 29, "Ca 3d": 2, "the rest": 1}, "shares_of_the_lowest_empty_state_percent": {"Sn 5p": 73, "Br 4p": 14, "the rest": 13}}, "ground_state": {"method": "r²SCAN+rVV10", "program": "our DFT code", "energy_above_hull_meV_per_atom": 11, "magnetic_order": "none"}, "notes_on_the_results": {"notes": ["Part of Sn 5p lies far down, among the s bands, which pull its lower mark down to −14.3 eV, and can pull its centre too, which comes out at −4.28 eV, so neither is given as a value."]}, "run_times": {"this_property": ["Our DFT code, r²SCAN+rVV10 single point with density of states, 2 runs (12 atoms, 4×4×4 k-mesh, 8×8×8 k-mesh for the density of states): 17 to 21 s each on 16 vCPUs (AMD EPYC).", "Of these, the runs added for the analysis of the shells (methods run: r²SCAN+rVV10) used 5.6 vCPU-minutes.", "Of these, the runs added for the analysis of the band edges (methods run: r²SCAN+rVV10) used 4.5 vCPU-minutes.", "A calculation may also rest on runs that weren't added for it."]}}